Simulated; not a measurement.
{"series": "Core levels after adsorption of GeCl2 on the metals, nitrides and oxides that meet in selective deposition", "what_changes": "the surface", "about": "These values are gathered from the members' own records, and the series may have further members that aren't given here. A pair of members is compared in the methods that have both. The methods disagree on it if two put it in opposite orders, each by more than any stated margin, and it's otherwise too close to tell if one is within that margin. Signs are counted likewise. A percentage is null where the mean size is within the margin. Agreement between methods doesn't show that they're right.", "quantities": [{"quantity": "shift from free GeCl2's Ge bonded to 2 Cl, in eV", "methods_and_checks": ["Plane-wave PAW DFT in VASP 6.6.1, as the difference of total energies with and without a core hole, corrected on a surface for the hole's periodic images. Each functional takes the same structure, which r²SCAN+rVV10 in our DFT code relaxed, mostly from a learned potential's proposal. Each element's binding energies are tied to one measured line, so the functionals' agreement on their size shows little, and it's their changes between members that test them. The runs have a frozen core, and on our test molecules r²SCAN's 2p shifts of Al, Si, P and S were on average 6 to 7% larger than all-electron PySCF's, by up to 0.6 eV, and some metals' were off by as large a share or more. A small shift whose initial- and final-state parts nearly cancel can be off by a larger one. A member with unlike atoms of an element gives the sort that its note names. Unless the quantity names an element, that atom can be of another element from one member to the next, as the one that binds comes first. Outside metals each face has its own zero, its vacuum level, so a change of binding energy between faces includes that of their potentials, and spectra wouldn't show it as it stands. Members can differ in their site and coverage, and their own records have the known errors."], "members": [{"member": "bare Cu(111)", "note": "3d5/2 of Ge in GeCl2, bonded to 2 Cl, and to 3 Cu of the surface; counted from free GeCl2's Ge bonded to 2 Cl; its sort is unchecked against measurements", "r²SCAN": -3.93, "RPBE": -3.94, "PBEsol": -3.7}, {"member": "hydroxylated α-Al₂O₃(0001), with 15.3 bridging OH per nm²", "note": "3d5/2 of Ge in GeCl2, bonded to 2 Cl, and to O of the surface; counted from free GeCl2's Ge bonded to 2 Cl; its sort is unchecked against measurements", "r²SCAN": -3.16, "HSE06": -3.19, "PBEsol": -3.17}, {"member": "α-cristobalite SiO₂(101) with 4.9 single silanols per nm²", "note": "3d5/2 of Ge in GeCl2, bonded to 2 Cl, and to O of the surface; counted from free GeCl2's Ge bonded to 2 Cl; its sort is unchecked against measurements", "r²SCAN": -1.17, "HSE06": -1.17, "PBEsol": -1.19}], "agreement": {"margin": 0.1, "all methods": {"on_each_member's_sign": {"agree": 3, "disagree": 0}, "on_each_pair's_order": {"agree": 3, "disagree": 0}}, "PBEsol against r²SCAN": {"on_each_member's_sign": {"agree": 3, "disagree": 0}, "on_each_pair's_order": {"agree": 3, "disagree": 0}, "mean_difference": 0.0667, "mean_absolute_difference_as_percent_of_the_mean_size": 3.1, "mean_absolute_difference_in_changes_between_members_as_percent_of_their_mean_size": 9.1}, "HSE06 against r²SCAN": {"on_each_member's_sign": {"agree": 2, "disagree": 0}, "on_each_pair's_order": {"agree": 1, "disagree": 0}, "mean_difference": -0.015, "mean_absolute_difference_as_percent_of_the_mean_size": 0.7, "mean_absolute_difference_in_changes_between_members_as_percent_of_their_mean_size": 1.5}}}, {"quantity": "shift from free GeCl2's Cl bonded to Ge, in eV", "methods_and_checks": ["Plane-wave PAW DFT in VASP 6.6.1, as the difference of total energies with and without a core hole, corrected on a surface for the hole's periodic images. Each functional takes the same structure, which r²SCAN+rVV10 in our DFT code relaxed, mostly from a learned potential's proposal. Each element's binding energies are tied to one measured line, so the functionals' agreement on their size shows little, and it's their changes between members that test them. The runs have a frozen core, and on our test molecules r²SCAN's 2p shifts of Al, Si, P and S were on average 6 to 7% larger than all-electron PySCF's, by up to 0.6 eV, and some metals' were off by as large a share or more. A small shift whose initial- and final-state parts nearly cancel can be off by a larger one. A member with unlike atoms of an element gives the sort that its note names. Unless the quantity names an element, that atom can be of another element from one member to the next, as the one that binds comes first. Outside metals each face has its own zero, its vacuum level, so a change of binding energy between faces includes that of their potentials, and spectra wouldn't show it as it stands. Members can differ in their site and coverage, and their own records have the known errors."], "members": [{"member": "bare Cu(111)", "note": "2p3/2 of Cl in GeCl2, bonded to Ge, and to Cu of the surface; counted from free GeCl2's Cl bonded to Ge; its sort is unchecked against measurements", "r²SCAN": -2.42, "RPBE": -2.53, "PBEsol": -2.33}, {"member": "hydroxylated α-Al₂O₃(0001), with 15.3 bridging OH per nm²", "note": "2p3/2 of Cl in GeCl2, bonded to Ge; counted from free GeCl2's Cl bonded to Ge; its sort is unchecked against measurements", "r²SCAN": -2.88, "HSE06": -2.9, "PBEsol": -2.86}, {"member": "α-cristobalite SiO₂(101) with 4.9 single silanols per nm²", "note": "2p3/2 of Cl in GeCl2, bonded to Ge; counted from free GeCl2's Cl bonded to Ge; its sort is unchecked against measurements", "r²SCAN": -1.06, "HSE06": -1.05, "PBEsol": -1.09}], "agreement": {"margin": 0.1, "all methods": {"on_each_member's_sign": {"agree": 3, "disagree": 0}, "on_each_pair's_order": {"agree": 3, "disagree": 0}}, "PBEsol against r²SCAN": {"on_each_member's_sign": {"agree": 3, "disagree": 0}, "on_each_pair's_order": {"agree": 3, "disagree": 0}, "mean_difference": 0.0267, "mean_absolute_difference_as_percent_of_the_mean_size": 2.2, "mean_absolute_difference_in_changes_between_members_as_percent_of_their_mean_size": 6.6}, "HSE06 against r²SCAN": {"on_each_member's_sign": {"agree": 2, "disagree": 0}, "on_each_pair's_order": {"agree": 1, "disagree": 0}, "mean_difference": -0.005, "mean_absolute_difference_as_percent_of_the_mean_size": 0.8, "mean_absolute_difference_in_changes_between_members_as_percent_of_their_mean_size": 1.6}}}, {"quantity": "shift from the substrate's own line, of a surface atom that the species has changed, in eV", "methods_and_checks": ["Plane-wave PAW DFT in VASP 6.6.1, as the difference of total energies with and without a core hole, corrected on a surface for the hole's periodic images. Each functional takes the same structure, which r²SCAN+rVV10 in our DFT code relaxed, mostly from a learned potential's proposal. Each element's binding energies are tied to one measured line, so the functionals' agreement on their size shows little, and it's their changes between members that test them. The runs have a frozen core, and on our test molecules r²SCAN's 2p shifts of Al, Si, P and S were on average 6 to 7% larger than all-electron PySCF's, by up to 0.6 eV, and some metals' were off by as large a share or more. A small shift whose initial- and final-state parts nearly cancel can be off by a larger one. A member with unlike atoms of an element gives the sort that its note names. Unless the quantity names an element, that atom can be of another element from one member to the next, as the one that binds comes first. Outside metals each face has its own zero, its vacuum level, so a change of binding energy between faces includes that of their potentials, and spectra wouldn't show it as it stands. Members can differ in their site and coverage, and their own records have the known errors."], "members": [{"member": "bare Cu(111)", "note": "2p3/2 of surface Cu bonded to 9 Cu, and to Cl and Ge of the species; its sort is unchecked against measurements", "r²SCAN": -0.08, "RPBE": -0.09, "PBEsol": -0.08}, {"member": "hydroxylated α-Al₂O₃(0001), with 15.3 bridging OH per nm²", "note": "1s of surface O bonded to H and 2 Al, and to Ge of the species; its sort is unchecked against measurements", "r²SCAN": 1.96, "HSE06": 1.95, "PBEsol": 1.81}, {"member": "α-cristobalite SiO₂(101) with 4.9 single silanols per nm²", "note": "1s of surface O bonded to H and Si, and to Ge of the species; its sort is unchecked against measurements", "r²SCAN": 1.31, "HSE06": 1.32, "PBEsol": 1.25}], "agreement": {"margin": 0.1, "all methods": {"on_each_member's_sign": {"agree": 2, "disagree": 0, "too_close_to_tell": 1}, "on_each_pair's_order": {"agree": 3, "disagree": 0}}, "PBEsol against r²SCAN": {"on_each_member's_sign": {"agree": 2, "disagree": 0, "too_close_to_tell": 1}, "on_each_pair's_order": {"agree": 3, "disagree": 0}, "mean_difference": -0.07, "mean_absolute_difference_as_percent_of_the_mean_size": 6.3, "mean_absolute_difference_in_changes_between_members_as_percent_of_their_mean_size": 7.4}, "HSE06 against r²SCAN": {"on_each_member's_sign": {"agree": 2, "disagree": 0}, "on_each_pair's_order": {"agree": 1, "disagree": 0}, "mean_difference": 0.0, "mean_absolute_difference_as_percent_of_the_mean_size": 0.6, "mean_absolute_difference_in_changes_between_members_as_percent_of_their_mean_size": 3.1}}}, {"quantity": "Ge 3d5/2 binding energy from the clean face's vacuum level, in eV", "methods_and_checks": ["Plane-wave PAW DFT in VASP 6.6.1, as the difference of total energies with and without a core hole, corrected on a surface for the hole's periodic images. Each functional takes the same structure, which r²SCAN+rVV10 in our DFT code relaxed, mostly from a learned potential's proposal. Each element's binding energies are tied to one measured line, so the functionals' agreement on their size shows little, and it's their changes between members that test them. The runs have a frozen core, and on our test molecules r²SCAN's 2p shifts of Al, Si, P and S were on average 6 to 7% larger than all-electron PySCF's, by up to 0.6 eV, and some metals' were off by as large a share or more. A small shift whose initial- and final-state parts nearly cancel can be off by a larger one. A member with unlike atoms of an element gives the sort that its note names. Unless the quantity names an element, that atom can be of another element from one member to the next, as the one that binds comes first. Outside metals each face has its own zero, its vacuum level, so a change of binding energy between faces includes that of their potentials, and spectra wouldn't show it as it stands. Members can differ in their site and coverage, and their own records have the known errors."], "members": [{"member": "hydroxylated α-Al₂O₃(0001), with 15.3 bridging OH per nm²", "note": "3d5/2 of Ge in GeCl2, bonded to 2 Cl, and to O of the surface; its sort is unchecked against measurements", "r²SCAN": 35.32, "HSE06": 35.48, "PBEsol": 35.27}, {"member": "α-cristobalite SiO₂(101) with 4.9 single silanols per nm²", "note": "3d5/2 of Ge in GeCl2, bonded to 2 Cl, and to O of the surface; its sort is unchecked against measurements", "r²SCAN": 37.32, "HSE06": 37.5, "PBEsol": 37.24}], "agreement": {"margin": 0.1, "all methods": {"on_each_member's_sign": {"agree": 2, "disagree": 0}, "on_each_pair's_order": {"agree": 1, "disagree": 0}}, "HSE06 against r²SCAN": {"on_each_member's_sign": {"agree": 2, "disagree": 0}, "on_each_pair's_order": {"agree": 1, "disagree": 0}, "mean_difference": 0.17, "mean_absolute_difference_as_percent_of_the_mean_size": 0.5, "mean_absolute_difference_in_changes_between_members_as_percent_of_their_mean_size": 1.0}, "PBEsol against r²SCAN": {"on_each_member's_sign": {"agree": 2, "disagree": 0}, "on_each_pair's_order": {"agree": 1, "disagree": 0}, "mean_difference": -0.065, "mean_absolute_difference_as_percent_of_the_mean_size": 0.2, "mean_absolute_difference_in_changes_between_members_as_percent_of_their_mean_size": 1.5}}}, {"quantity": "Cl 2p3/2 binding energy from the clean face's vacuum level, in eV", "methods_and_checks": ["Plane-wave PAW DFT in VASP 6.6.1, as the difference of total energies with and without a core hole, corrected on a surface for the hole's periodic images. Each functional takes the same structure, which r²SCAN+rVV10 in our DFT code relaxed, mostly from a learned potential's proposal. Each element's binding energies are tied to one measured line, so the functionals' agreement on their size shows little, and it's their changes between members that test them. The runs have a frozen core, and on our test molecules r²SCAN's 2p shifts of Al, Si, P and S were on average 6 to 7% larger than all-electron PySCF's, by up to 0.6 eV, and some metals' were off by as large a share or more. A small shift whose initial- and final-state parts nearly cancel can be off by a larger one. A member with unlike atoms of an element gives the sort that its note names. Unless the quantity names an element, that atom can be of another element from one member to the next, as the one that binds comes first. Outside metals each face has its own zero, its vacuum level, so a change of binding energy between faces includes that of their potentials, and spectra wouldn't show it as it stands. Members can differ in their site and coverage, and their own records have the known errors."], "members": [{"member": "hydroxylated α-Al₂O₃(0001), with 15.3 bridging OH per nm²", "note": "2p3/2 of Cl in GeCl2, bonded to Ge; its sort is unchecked against measurements", "r²SCAN": 202.77, "HSE06": 202.72, "PBEsol": 202.82}, {"member": "α-cristobalite SiO₂(101) with 4.9 single silanols per nm²", "note": "2p3/2 of Cl in GeCl2, bonded to Ge; its sort is unchecked against measurements", "r²SCAN": 204.59, "HSE06": 204.56, "PBEsol": 204.6}], "agreement": {"margin": 0.1, "all methods": {"on_each_member's_sign": {"agree": 2, "disagree": 0}, "on_each_pair's_order": {"agree": 1, "disagree": 0}}, "HSE06 against r²SCAN": {"on_each_member's_sign": {"agree": 2, "disagree": 0}, "on_each_pair's_order": {"agree": 1, "disagree": 0}, "mean_difference": -0.04, "mean_absolute_difference_as_percent_of_the_mean_size": 0.0, "mean_absolute_difference_in_changes_between_members_as_percent_of_their_mean_size": 1.1}, "PBEsol against r²SCAN": {"on_each_member's_sign": {"agree": 2, "disagree": 0}, "on_each_pair's_order": {"agree": 1, "disagree": 0}, "mean_difference": 0.03, "mean_absolute_difference_as_percent_of_the_mean_size": 0.0, "mean_absolute_difference_in_changes_between_members_as_percent_of_their_mean_size": 2.2}}}]}